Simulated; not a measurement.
{"formula": "LaBi3Ti3O12", "space_group": "Pc", "property": "infrared spectrum", "method": {"name": "r²SCAN, from the harmonic vibrations at Γ and the Born charges", "program": "dft", "known_error": "In our tests of r²SCAN on 200 measured infrared and Raman lines of 41 crystals, half of the frequencies were within 1.6% and nine in ten within 7%, soft ones worst, but no intensity was compared with a measurement."}, "notes": ["By symmetry, the optical modes are 55A′ + 56A″, seen in both Raman and infrared spectra.", "Only a few kinds of bond are examined in naming a mode's motion, so it may also stretch others.", "The lines are at their harmonic, transverse frequencies. Stability away from Γ wasn't calculated. Intensities are areas, averaged over directions and for a mole of the formula as it's written. A relative one has the largest as 100. Brackets give the direction of the field that is absorbed. Only the main shares of the kinetic energy are given.", "r²SCAN can greatly overstate the polar distortion of a salt of Pb or Bi, and the frequencies and the static permittivity may then be well off.", "The values leave out spin–orbit coupling."], "caution": "Some of these results are doubtful; see the notes after them.", "values": {"infrared_active_lines": 111, "strongest_line_cm-1": 245, "its_intensity_km_per_mol": 2674, "total_intensity_km_per_mol": 30227, "highest_polar_longitudinal_frequency_cm-1": 859, "lines": [{"frequency_cm-1": 29, "symmetry": "A″ (∥ b)", "relative_intensity": 1, "raman_active": true, "kinetic_energy": "Bi 78%"}, {"frequency_cm-1": 34, "symmetry": "A′ (⊥ b)", "relative_intensity": 4, "raman_active": true, "kinetic_energy": "Bi 76%"}, {"frequency_cm-1": 44, "symmetry": "A″ (∥ b)", "relative_intensity": 11, "raman_active": true, "kinetic_energy": "Bi 73%, O 22%"}, {"frequency_cm-1": 49, "symmetry": "A″ (∥ b)", "relative_intensity": 5, "raman_active": true, "kinetic_energy": "Bi 86%"}, {"frequency_cm-1": 50, "symmetry": "A′ (⊥ b)", "relative_intensity": 20, "raman_active": true, "kinetic_energy": "Bi 62%, O 24%"}, {"frequency_cm-1": 62, "symmetry": "A′ (⊥ b)", "relative_intensity": 0, "raman_active": true, "kinetic_energy": "Bi 45%, La 30%"}, {"frequency_cm-1": 63, "symmetry": "A″ (∥ b)", "relative_intensity": 2, "raman_active": true, "kinetic_energy": "Bi 62%, O 18%"}, {"frequency_cm-1": 68, "symmetry": "A′ (⊥ b)", "relative_intensity": 0, "raman_active": true, "kinetic_energy": "Bi 83%"}, {"frequency_cm-1": 71, "symmetry": "A′ (⊥ b)", "relative_intensity": 2, "raman_active": true, "kinetic_energy": "Bi 72%, O 18%"}, {"frequency_cm-1": 75, "symmetry": "A″ (∥ b)", "relative_intensity": 2, "raman_active": true, "kinetic_energy": "Bi 63%, O 19%"}, {"frequency_cm-1": 77, "symmetry": "A″ (∥ b)", "relative_intensity": 0, "raman_active": true, "kinetic_energy": "Bi 93%"}, {"frequency_cm-1": 79, "symmetry": "A′ (⊥ b)", "relative_intensity": 0, "raman_active": true, "kinetic_energy": "Bi 86%"}, {"frequency_cm-1": 90, "symmetry": "A″ (∥ b)", "relative_intensity": 0, "raman_active": true, "kinetic_energy": "Bi 54%, O 31%"}, {"frequency_cm-1": 97, "symmetry": "A′ (⊥ b)", "relative_intensity": 3, "raman_active": true, "kinetic_energy": "Bi 44%, O 31%"}, {"frequency_cm-1": 102, "symmetry": "A″ (∥ b)", "relative_intensity": 33, "raman_active": true, "kinetic_energy": "O 49%, Bi 36%"}, {"frequency_cm-1": 107, "symmetry": "A″ (∥ b)", "relative_intensity": 2, "raman_active": true, "kinetic_energy": "Bi 63%, La 32%"}, {"frequency_cm-1": 107, "symmetry": "A′ (⊥ b)", "relative_intensity": 18, "raman_active": true, "kinetic_energy": "O 49%, Bi 24%, La 21%"}, {"frequency_cm-1": 110, "symmetry": "A″ (∥ b)", "relative_intensity": 0, "raman_active": true, "kinetic_energy": "La 54%, Bi 36%"}, {"frequency_cm-1": 119, "symmetry": "A″ (∥ b)", "relative_intensity": 7, "raman_active": true, "kinetic_energy": "Bi 52%, O 20%, La 15%"}, {"frequency_cm-1": 122, "symmetry": "A′ (⊥ b)", "relative_intensity": 28, "raman_active": true, "kinetic_energy": "O 51%, La 22%, Ti 16%"}, {"frequency_cm-1": 126, "symmetry": "A″ (∥ b)", "relative_intensity": 0, "raman_active": true, "kinetic_energy": "La 56%, O 22%, Ti 17%"}, {"frequency_cm-1": 133, "symmetry": "A′ (⊥ b)", "relative_intensity": 9, "raman_active": true, "kinetic_energy": "O 42%, Ti 25%, La 17%"}, {"frequency_cm-1": 138, "symmetry": "A′ (⊥ b)", "relative_intensity": 2, "raman_active": true, "kinetic_energy": "O 47%, Ti 32%, La 18%"}, {"frequency_cm-1": 140, "symmetry": "A′ (⊥ b)", "relative_intensity": 8, "raman_active": true, "kinetic_energy": "Bi 35%, O 35%, Ti 17%"}, {"frequency_cm-1": 148, "symmetry": "A″ (∥ b)", "relative_intensity": 0, "raman_active": true, "kinetic_energy": "Ti 35%, O 30%, La 20%"}, {"frequency_cm-1": 151, "symmetry": "A′ (⊥ b)", "relative_intensity": 2, "raman_active": true, "kinetic_energy": "Bi 60%, O 22%"}, {"frequency_cm-1": 152, "symmetry": "A′ (⊥ b)", "relative_intensity": 3, "raman_active": true, "kinetic_energy": "Bi 35%, La 26%, O 26%"}, {"frequency_cm-1": 154, "symmetry": "A″ (∥ b)", "relative_intensity": 0, "raman_active": true, "kinetic_energy": "Bi 63%, O 17%, Ti 17%"}, {"frequency_cm-1": 155, "symmetry": "A″ (∥ b)", "relative_intensity": 13, "raman_active": true, "kinetic_energy": "La 34%, O 32%, Ti 28%"}, {"frequency_cm-1": 165, "symmetry": "A′ (⊥ b)", "relative_intensity": 1, "raman_active": true, "kinetic_energy": "O 71%"}, {"frequency_cm-1": 169, "symmetry": "A′ (⊥ b)", "relative_intensity": 9, "raman_active": true, "kinetic_energy": "O 50%, Bi 35%"}, {"frequency_cm-1": 173, "symmetry": "A′ (⊥ b)", "relative_intensity": 4, "raman_active": true, "kinetic_energy": "O 70%, Ti 17%"}, {"frequency_cm-1": 179, "symmetry": "A′ (⊥ b)", "relative_intensity": 5, "raman_active": true, "kinetic_energy": "O 63%, Bi 18%, Ti 16%"}, {"frequency_cm-1": 186, "symmetry": "A′ (⊥ b)", "relative_intensity": 2, "raman_active": true, "kinetic_energy": "O 85%"}, {"frequency_cm-1": 189, "symmetry": "A″ (∥ b)", "relative_intensity": 0, "raman_active": true, "kinetic_energy": "O 77%, Bi 16%"}, {"frequency_cm-1": 192, "symmetry": "A″ (∥ b)", "relative_intensity": 49, "raman_active": true, "kinetic_energy": "Ti 48%, O 43%"}, {"frequency_cm-1": 201, "symmetry": "A″ (∥ b)", "relative_intensity": 5, "raman_active": true, "kinetic_energy": "O 71%, Ti 17%"}, {"frequency_cm-1": 205, "symmetry": "A′ (⊥ b)", "relative_intensity": 3, "raman_active": true, "kinetic_energy": "O 64%, Ti 25%"}, {"frequency_cm-1": 209, "symmetry": "A″ (∥ b)", "relative_intensity": 10, "raman_active": true, "kinetic_energy": "O 72%, Ti 25%"}, {"frequency_cm-1": 213, "symmetry": "A′ (⊥ b)", "relative_intensity": 6, "raman_active": true, "kinetic_energy": "O 54%, Ti 25%"}, {"frequency_cm-1": 218, "symmetry": "A′ (⊥ b)", "relative_intensity": 19, "raman_active": true, "kinetic_energy": "O 54%, Ti 33%"}, {"frequency_cm-1": 226, "symmetry": "A″ (∥ b)", "relative_intensity": 49, "raman_active": true, "kinetic_energy": "O 63%, Ti 33%"}, {"frequency_cm-1": 226, "symmetry": "A′ (⊥ b)", "relative_intensity": 42, "raman_active": true, "kinetic_energy": "O 68%, Ti 25%"}, {"frequency_cm-1": 231, "symmetry": "A″ (∥ b)", "relative_intensity": 0, "raman_active": true, "kinetic_energy": "O 54%, Ti 45%"}, {"frequency_cm-1": 240, "symmetry": "A′ (⊥ b)", "relative_intensity": 91, "raman_active": true, "kinetic_energy": "O 72%, Ti 25%"}, {"frequency_cm-1": 243, "symmetry": "A′ (⊥ b)", "relative_intensity": 16, "raman_active": true, "kinetic_energy": "O 82%"}, {"frequency_cm-1": 245, "symmetry": "A″ (∥ b)", "relative_intensity": 100, "raman_active": true, "kinetic_energy": "O 52%, Ti 46%"}, {"frequency_cm-1": 250, "symmetry": "A″ (∥ b)", "relative_intensity": 34, "raman_active": true, "kinetic_energy": "O 79%, Ti 18%"}, {"frequency_cm-1": 251, "symmetry": "A′ (⊥ b)", "relative_intensity": 2, "raman_active": true, "kinetic_energy": "O 72%, Ti 20%"}, {"frequency_cm-1": 257, "symmetry": "A″ (∥ b)", "relative_intensity": 0, "raman_active": true, "kinetic_energy": "O 68%, Ti 30%"}, {"frequency_cm-1": 263, "symmetry": "A′ (⊥ b)", "relative_intensity": 28, "raman_active": true, "kinetic_energy": "O 81%, Ti 15%"}, {"frequency_cm-1": 266, "symmetry": "A″ (∥ b)", "relative_intensity": 0, "raman_active": true, "kinetic_energy": "O 64%, Ti 35%"}, {"frequency_cm-1": 266, "symmetry": "A′ (⊥ b)", "relative_intensity": 36, "raman_active": true, "kinetic_energy": "O 64%, Ti 35%"}, {"frequency_cm-1": 268, "symmetry": "A″ (∥ b)", "relative_intensity": 1, "raman_active": true, "kinetic_energy": "O 86%"}, {"frequency_cm-1": 269, "symmetry": "A′ (⊥ b)", "relative_intensity": 5, "raman_active": true, "kinetic_energy": "O 89%"}, {"frequency_cm-1": 289, "symmetry": "A′ (⊥ b)", "relative_intensity": 5, "raman_active": true, "kinetic_energy": "O 92%"}, {"frequency_cm-1": 292, "symmetry": "A″ (∥ b)", "relative_intensity": 0, "raman_active": true, "kinetic_energy": "O 93%"}, {"frequency_cm-1": 299, "symmetry": "A′ (⊥ b)", "relative_intensity": 5, "raman_active": true, "kinetic_energy": "O 84%"}, {"frequency_cm-1": 300, "symmetry": "A″ (∥ b)", "relative_intensity": 2, "raman_active": true, "kinetic_energy": "O 94%"}, {"frequency_cm-1": 309, "symmetry": "A″ (∥ b)", "relative_intensity": 2, "raman_active": true, "kinetic_energy": "O 65%, Ti 33%"}, {"frequency_cm-1": 320, "symmetry": "A″ (∥ b)", "relative_intensity": 3, "raman_active": true, "kinetic_energy": "O 87%"}, {"frequency_cm-1": 325, "symmetry": "A′ (⊥ b)", "relative_intensity": 3, "raman_active": true, "kinetic_energy": "O 73%, Ti 25%"}, {"frequency_cm-1": 331, "symmetry": "A″ (∥ b)", "relative_intensity": 0, "raman_active": true, "kinetic_energy": "O 97%"}, {"frequency_cm-1": 333, "symmetry": "A″ (∥ b)", "relative_intensity": 0, "raman_active": true, "kinetic_energy": "O 85%"}, {"frequency_cm-1": 338, "symmetry": "A′ (⊥ b)", "relative_intensity": 11, "raman_active": true, "kinetic_energy": "O 91%"}, {"frequency_cm-1": 340, "symmetry": "A″ (∥ b)", "relative_intensity": 3, "raman_active": true, "kinetic_energy": "O 90%"}, {"frequency_cm-1": 355, "symmetry": "A′ (⊥ b)", "relative_intensity": 8, "raman_active": true, "kinetic_energy": "O 73%, Ti 26%"}, {"frequency_cm-1": 370, "symmetry": "A″ (∥ b)", "relative_intensity": 0, "raman_active": true, "kinetic_energy": "O 89%"}, {"frequency_cm-1": 372, "symmetry": "A′ (⊥ b)", "relative_intensity": 12, "raman_active": true, "kinetic_energy": "O 85%"}, {"frequency_cm-1": 376, "symmetry": "A″ (∥ b)", "relative_intensity": 0, "raman_active": true, "kinetic_energy": "O 73%, Ti 27%"}, {"frequency_cm-1": 377, "symmetry": "A′ (⊥ b)", "relative_intensity": 66, "raman_active": true, "kinetic_energy": "O 84%"}, {"frequency_cm-1": 377, "symmetry": "A′ (⊥ b)", "relative_intensity": 65, "raman_active": true, "kinetic_energy": "O 82%, Ti 17%"}, {"frequency_cm-1": 391, "symmetry": "A″ (∥ b)", "relative_intensity": 1, "raman_active": true, "kinetic_energy": "O 64%, Ti 34%"}, {"frequency_cm-1": 392, "symmetry": "A′ (⊥ b)", "relative_intensity": 0, "raman_active": true, "kinetic_energy": "O 56%, Ti 43%"}, {"frequency_cm-1": 396, "symmetry": "A′ (⊥ b)", "relative_intensity": 16, "raman_active": true, "kinetic_energy": "O 80%, Ti 20%"}, {"frequency_cm-1": 411, "symmetry": "A″ (∥ b)", "relative_intensity": 1, "raman_active": true, "kinetic_energy": "O 64%, Ti 35%"}, {"frequency_cm-1": 412, "symmetry": "A″ (∥ b)", "relative_intensity": 2, "raman_active": true, "kinetic_energy": "O 60%, Ti 40%"}, {"frequency_cm-1": 413, "symmetry": "A′ (⊥ b)", "relative_intensity": 0, "raman_active": true, "kinetic_energy": "Ti 52%, O 47%"}, {"frequency_cm-1": 427, "symmetry": "A″ (∥ b)", "relative_intensity": 0, "raman_active": true, "kinetic_energy": "Ti 51%, O 48%", "motion": "stretches Ti–O"}, {"frequency_cm-1": 433, "symmetry": "A′ (⊥ b)", "relative_intensity": 0, "raman_active": true, "kinetic_energy": "O 65%, Ti 32%"}, {"frequency_cm-1": 442, "symmetry": "A″ (∥ b)", "relative_intensity": 6, "raman_active": true, "kinetic_energy": "O 92%"}, {"frequency_cm-1": 445, "symmetry": "A″ (∥ b)", "relative_intensity": 0, "raman_active": true, "kinetic_energy": "O 96%"}, {"frequency_cm-1": 450, "symmetry": "A″ (∥ b)", "relative_intensity": 0, "raman_active": true, "kinetic_energy": "O 50%, Ti 47%", "motion": "stretches Ti–O"}, {"frequency_cm-1": 466, "symmetry": "A′ (⊥ b)", "relative_intensity": 3, "raman_active": true, "kinetic_energy": "O 93%"}, {"frequency_cm-1": 470, "symmetry": "A′ (⊥ b)", "relative_intensity": 1, "raman_active": true, "kinetic_energy": "O 92%", "motion": "stretches Ti–O"}, {"frequency_cm-1": 474, "symmetry": "A′ (⊥ b)", "relative_intensity": 0, "raman_active": true, "kinetic_energy": "O 88%", "motion": "stretches Ti–O"}, {"frequency_cm-1": 474, "symmetry": "A″ (∥ b)", "relative_intensity": 0, "raman_active": true, "kinetic_energy": "O 100%"}, {"frequency_cm-1": 482, "symmetry": "A′ (⊥ b)", "relative_intensity": 16, "raman_active": true, "kinetic_energy": "O 91%"}, {"frequency_cm-1": 486, "symmetry": "A″ (∥ b)", "relative_intensity": 1, "raman_active": true, "kinetic_energy": "O 99%"}, {"frequency_cm-1": 504, "symmetry": "A″ (∥ b)", "relative_intensity": 0, "raman_active": true, "kinetic_energy": "O 100%"}, {"frequency_cm-1": 505, "symmetry": "A′ (⊥ b)", "relative_intensity": 1, "raman_active": true, "kinetic_energy": "O 78%, Ti 22%", "motion": "stretches Ti–O"}, {"frequency_cm-1": 511, "symmetry": "A″ (∥ b)", "relative_intensity": 1, "raman_active": true, "kinetic_energy": "O 87%", "motion": "stretches Ti–O"}, {"frequency_cm-1": 520, "symmetry": "A″ (∥ b)", "relative_intensity": 6, "raman_active": true, "kinetic_energy": "O 94%", "motion": "stretches Ti–O"}, {"frequency_cm-1": 523, "symmetry": "A′ (⊥ b)", "relative_intensity": 14, "raman_active": true, "kinetic_energy": "O 88%"}, {"frequency_cm-1": 526, "symmetry": "A′ (⊥ b)", "relative_intensity": 0, "raman_active": true, "kinetic_energy": "O 99%", "motion": "stretches Ti–O"}, {"frequency_cm-1": 528, "symmetry": "A″ (∥ b)", "relative_intensity": 2, "raman_active": true, "kinetic_energy": "O 99%", "motion": "stretches Ti–O"}, {"frequency_cm-1": 536, "symmetry": "A″ (∥ b)", "relative_intensity": 0, "raman_active": true, "kinetic_energy": "O 96%"}, {"frequency_cm-1": 538, "symmetry": "A′ (⊥ b)", "relative_intensity": 27, "raman_active": true, "kinetic_energy": "O 99%", "motion": "stretches Ti–O"}, {"frequency_cm-1": 542, "symmetry": "A″ (∥ b)", "relative_intensity": 41, "raman_active": true, "kinetic_energy": "O 99%", "motion": "stretches Ti–O"}, {"frequency_cm-1": 552, "symmetry": "A′ (⊥ b)", "relative_intensity": 19, "raman_active": true, "kinetic_energy": "O 95%", "motion": "stretches Ti–O"}, {"frequency_cm-1": 556, "symmetry": "A″ (∥ b)", "relative_intensity": 0, "raman_active": true, "kinetic_energy": "O 96%"}, {"frequency_cm-1": 576, "symmetry": "A′ (⊥ b)", "relative_intensity": 4, "raman_active": true, "kinetic_energy": "O 87%", "motion": "stretches Ti–O"}, {"frequency_cm-1": 589, "symmetry": "A′ (⊥ b)", "relative_intensity": 2, "raman_active": true, "kinetic_energy": "O 84%", "motion": "stretches Ti–O"}, {"frequency_cm-1": 649, "symmetry": "A′ (⊥ b)", "relative_intensity": 25, "raman_active": true, "kinetic_energy": "O 89%", "motion": "stretches Ti–O"}, {"frequency_cm-1": 670, "symmetry": "A″ (∥ b)", "relative_intensity": 4, "raman_active": true, "kinetic_energy": "O 75%, Ti 24%", "motion": "stretches Ti–O"}, {"frequency_cm-1": 674, "symmetry": "A″ (∥ b)", "relative_intensity": 3, "raman_active": true, "kinetic_energy": "O 79%, Ti 21%", "motion": "stretches Ti–O"}, {"frequency_cm-1": 782, "symmetry": "A″ (∥ b)", "relative_intensity": 0, "raman_active": true, "kinetic_energy": "O 93%", "motion": "stretches Ti–O"}, {"frequency_cm-1": 798, "symmetry": "A′ (⊥ b)", "relative_intensity": 35, "raman_active": true, "kinetic_energy": "O 76%, Ti 23%", "motion": "stretches Ti–O"}, {"frequency_cm-1": 800, "symmetry": "A″ (∥ b)", "relative_intensity": 0, "raman_active": true, "kinetic_energy": "O 98%", "motion": "stretches Ti–O"}, {"frequency_cm-1": 808, "symmetry": "A″ (∥ b)", "relative_intensity": 0, "raman_active": true, "kinetic_energy": "O 98%", "motion": "stretches Ti–O"}, {"frequency_cm-1": 850, "symmetry": "A′ (⊥ b)", "relative_intensity": 3, "raman_active": true, "kinetic_energy": "O 74%, Ti 26%", "motion": "stretches Ti–O"}]}, "structure": {"cell": {"a": 16.846, "b": 5.402, "c": 5.427, "beta": 98.96}, "sites": [["La", "2a", 0.0004, 0.2475, -0.0105], ["Bi", "2a", 0.2645, 0.2603, 0.1835], ["Bi", "2a", 0.5552, 0.2296, 0.3373], ["Bi", "2a", 0.7089, 0.2717, 0.917], ["Ti", "2a", 0.129, 0.2508, 0.5686], ["Ti", "2a", 0.388, 0.2464, 0.6951], ["Ti", "2a", 0.8743, 0.2514, 0.4296], ["O", "2a", 0.0153, 0.2063, 0.4981], ["O", "2a", 0.1158, 0.4556, 0.2483], ["O", "2a", 0.141, 0.0432, 0.8481], ["O", "2a", 0.2478, 0.319, 0.5858], ["O", "2a", 0.3533, 0.0283, 0.9398], ["O", "2a", 0.3766, 0.4522, 0.375], ["O", "2a", 0.4922, 0.1967, 0.7401], ["O", "2a", 0.6311, 0.4911, 0.6027], ["O", "2a", 0.6314, 0.0095, 0.1016], ["O", "2a", 0.7688, 0.3006, 0.3683], ["O", "2a", 0.8901, 0.0072, 0.178], ["O", "2a", 0.9074, 0.4961, 0.6953]], "relaxed_in": "r²SCAN", "starting_structure": "a calculated one from the Materials Project"}, "ground_state": {"method": "r²SCAN", "program": "dft", "energy_above_hull_meV_per_atom": 0, "magnetic_order": "none"}, "notes_on_the_results": {"notes": ["The second strongest line, at 240 cm⁻¹, is 91% as strong as the strongest, so a small error could make them change places.", "The Born charges, as means over directions and each element's atoms, are 4.35 for La, 4.69 for Bi, 5.83 for Ti and −2.99 for O. A line's dipole needn't follow from the mean Born charges, since their principal values run from −5.51 to −1.46 for O.", "The remaining notes are on the crystal's structure and ground state.", "Without spin–orbit coupling, a wide gap in r²SCAN of an oxide of Bi is typically within about 10% of the measured edge of absorption."]}, "run_times": {"this_property": ["r²SCAN DFPT Γ-point phonons, permittivity and Born charges with their ground state (38 atoms, 40 k-points, further k-points of its own for the field's response): 4.7 min on 16 vCPUs (AMD EPYC).", "r²SCAN DFPT Γ-point phonons with their ground state (38 atoms, 120 k-points): 27 min on 16 vCPUs (AMD EPYC).", "Together these used 8.4 vCPU-hours."]}}